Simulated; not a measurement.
{"fragment": "Ti(CH3)Cl3", "formula": "TiCH3Cl3", "covered_by": "H*, 12 in the cell, or 8.8 a nm²", "face": "γ-TiAl(110)", "about": "Part of a network of reactions for the thermal atomic layer deposition of TiAl on itself. The slab was cut from the crystal at rev-vdW-DF2's lattice (a = 2.808, c = 4.064 Å), and is 8.4 Å thick, with its lowest 57% of atoms held and Al outermost. Its indices are those of the usual four-atom cell, whose a is √2 times that one. In rev-vdW-DF2 it had the lowest surface energy, by only 1 to 3%, of 8 endings of 5 low-index faces that aren't polar, each in its smallest cell, at chemical potentials midway between those of the film's equilibria with its two neighbouring solids. In rev-vdW-DF2's tests of this slab with Cl, CO and an adatom, a finer k-mesh than the energies' moved an energy of adsorption by up to 0.02 eV (1.3%), a wider cell (where the site was the same) by 0.02 eV (1.4%), and more held layers by 0.09 eV (6.0%), where the percentages are of those energies' mean size. The film is taken to be this form of the crystal, though it may grow in another, or be amorphous. The clean slab has no moment in rev-vdW-DF2, but r²SCAN+rVV10 has a magnetic state that is 5 meV an atom lower, which isn't used.", "method": "Plane-wave PAW DFT in our DFT code. rev-vdW-DF2 made the structures and vibrations, from starts that learned potentials proposed, and r²SCAN+rVV10, optB88-vdW and RPBE are single points on those structures. optB88-vdW is close kin to rev-vdW-DF2, so their agreement shows little. RPBE has no dispersion, so it binds large fragments too weakly, to the slab and to each other. A star marks what is adsorbed. Energies are electronic, with no zero-point energy unless they say so. PET-MAD ran with D3 dispersion. The slab is Al48Ti36, with its lowest 48 atoms held, in a cell of 1.37 nm² by 25 Å, with a dipole correction. Its k-mesh is 2×2 shifted for structures and 3×3 for energies, which are extrapolated from a Gaussian smearing of 0.2 eV. Each energy had a search for lower electronic states. rev-vdW-DF2's also tested for a magnet, and the other methods have spin only where it found one. In a bond or a structure the slab's atoms are marked (s) and the layer's (l), and z is from the slab's highest atom under the layer alone. Atoms count as bonded within 1.22 times the sum of their covalent radii plus 0.1 Å, and hollows of different stacking aren't told apart. Wavenumbers are with the slab held still, so by the reduced mass the stretch of a bond to one of its atoms is too low, by up to about half where that atom is much the lighter. The layer is held still too, so the stretch of a heavy atom's bond to one of its light atoms can be several times too low. The layer's copies are spectators, and whatever the equation names is added to them. Every structure has that same count, which stay whole on the slab but are arranged anew, and its energy is taken against the layer alone, as its own search arranged it, which needn't be the lowest way. What is added can squeeze the spectators into the rest of a small cell, which can cost more than on a wide face at this coverage. Only a metal atom that is added, bare or in a complex, may bond to spectators, and not if one of its ligands is their like. Any other bond to one counts as another species, and so as another step. Whether such a layer would form, or last at a process's temperature, isn't tested here.", "the_layer_alone_in_rev-vdW-DF2": {"copies_by_their_bonds": {"H to 1 Al and 2 Ti": 12}}, "known_errors": ["Against 9 binding energies of H, O and small molecules on Ru, Rh and Ir, derived from measurements, the mean absolute error was 0.33 eV (29% of the mean size) in rev-vdW-DF2, 0.49 (43%) in r²SCAN+rVV10, 0.33 (29%) in optB88-vdW and 0.29 (25%) in RPBE. In rev-vdW-DF2, all of them were too strong. RPBE's error is mostly that of NH₃ and two alkanes, which it binds too weakly or not at all. In rev-vdW-DF2, 7 differences between them of over 0.2 eV (0.61 on average) were 25% off, and 100% had the right sign. So rev-vdW-DF2 missed our pass mark (0.2 eV and 25%, with differences under 50% off and 85% right in sign). Trends between faces are barely tested. No measured case had a halogen, a precursor or a large ligand, or was on Mo or a compound.", "In all 26 whole reactions that were checked against tabulated enthalpies (of metal halides, carbonyls and RuO₄), all four methods put the way from the gaseous precursor to the film too far uphill, by a mean 1.6 to 1.9 eV a molecule (47% to 57% of the mean size). Their spread doesn't show this error, and how it's shared among the steps is unknown.", "That check is of clean faces. Among spectators only two values were checked, water's binding among O on Ru and CO's barrier to burning among O on Rh (with 0.44 of a layer, against the measured 0.5), and the mean absolute error was 0.18 eV (20% of the mean size) in rev-vdW-DF2, 0.33 (37%) in r²SCAN+rVV10, 0.18 (21%) in optB88-vdW and 0.27 (30%) in RPBE. These are too few for a pass.", "A lower arrangement may exist. A fragment that is no step's reactant has seldom had such a start.", "Of 161 random states and tops on covered faces, a search twice as long from another seed found one lower by over 0.1 eV for 29 (18%), by 1.12 eV at most, and only a higher one for 25. It found one for 1 of the 2 that had none.", "In 14 random cases with no spin in the narrower cells, VASP's r²SCAN+rVV10 gave the saddles' heights over their two ends within 0.008 eV of this program's on average (1.0% of their mean size), and 0.04 eV at worst."], "search": "The learned potential PET-MAD relaxed 56 starts, and then 32 changes to the lowest. The starts brought the free molecule down onto the layer or into a hole in it, or took its poses from the clean face, so a lower form may lie behind a barrier. Another learned potential relaxed the lowest again. DFT relaxed 4 of the proposed structures.", "reaction": "Ti(CH3)Cl3(g) → Ti(CH3)Cl3*", "its_energy_eV": {"covered": {"rev-vdW-DF2": -2.42, "r²SCAN+rVV10": -2.54, "optB88-vdW": -2.55, "RPBE": -1.36, "range": "1.19 eV, 54% of their mean size (0.13 eV without RPBE)", "signs": "agree"}, "clean": {"rev-vdW-DF2": -2.36, "r²SCAN+rVV10": -2.51, "optB88-vdW": -2.39, "RPBE": -1.13}}, "rise_from_the_clean_face_eV": {"rev-vdW-DF2": -0.06, "r²SCAN+rVV10": -0.03, "optB88-vdW": -0.16, "RPBE": -0.23, "range": "0.20 eV, 167% of their mean size (0.13 eV without RPBE)", "signs": "too near zero to tell"}, "entrance": "PET-MAD pressed the molecule through the layer onto the slab and lifted it off in several ways, and DFT relaxed only the highest point of the lowest one or two, with the height of its centre held and springs that keep its bonds from stretching far, which can raise it. A point whose layer then moved by over 0.8 Å is passed over, so the easiest way in may be lower. It lay 3.3 Å from the slab, and at -0.34 eV against the free molecule in rev-vdW-DF2. So no clear barrier over the gas was seen, but the potential may hide one further in.", "in_rev-vdW-DF2": {"bonded": "Ti to 4 Al and 1 Ti; C to 1 Al; Cl to 1 Al (×3)", "bonded_on_the_clean_face": "Ti to 4 Al and 1 Ti; C to 1 Al; Cl to 1 Al (×3)", "bonds_to_the_slab_Å": {"Ti1–Al(s)": [2.7, 2.87, 2.97, 3.0], "Ti1–Ti(s)": [2.78], "C2–Al(s)": [2.14], "Cl6–Al(s)": [2.35], "Cl7–Al(s)": [2.35], "Cl8–Al(s)": [2.32]}, "own_bonds_Å": {"Ti1–C2": 2.32, "C2–H3": 1.11, "C2–H4": 1.1, "C2–H5": 1.1, "Ti1–Cl6": 2.46, "Ti1–Cl7": 2.45, "Ti1–Cl8": 2.5}, "bader_charge_e": -1.72, "bader_charges_e": {"Ti1": 1.26, "C2": -0.7, "H3": -0.01, "H4": 0.01, "H5": 0.03, "Cl6": -0.76, "Cl7": -0.77, "Cl8": -0.78}, "work_function_eV": {"the_layer_alone": 3.82, "with_it": 4.37}, "moment_of_the_cell_μB": 0.58, "to_the_nearest_spectators_Å": ["Ti1–H(l) 2.17", "H5–H(l) 2.62", "Cl7–H(l) 3.21"], "structure_Å": "Ti1 0.00 0.00 1.67; C2 1.60 1.53 2.36; H3 1.18 0.97 3.23; H4 1.31 2.58 2.53; H5 2.69 1.44 2.53; Cl6 1.70 -1.61 2.41; Cl7 -1.63 1.64 2.47; Cl8 -1.74 -1.62 2.44; Ti(s) -0.08 -0.08 -1.10; Al(s) 1.97 -1.55 0.09; Al(s) -2.12 -1.51 0.16; Al(s) 1.78 1.43 0.23; Al(s) -1.94 1.47 0.14; H(l) -0.12 -1.51 0.12; H(l) 3.60 1.34 0.07; H(l) -3.77 1.40 0.08"}, "notes_on_the_results": {"doubts": ["Ti(CH3)Cl3* has a moment, but r²SCAN+rVV10 would make the whole slab a magnet. So that method ran without spin, and its energy includes rev-vdW-DF2's change with spin, of -0.02 eV."]}, "run_times": ["a search for a fragment's layers with the learned potential PET-MAD (116 atoms): 2,488 s on 16 vCPUs (AMD EPYC).", "anneals by molecular dynamics, and relaxations with a learned potential, and not DFT (96 atoms): 141 s on one shared H100.", "relaxations with a learned potential, and not DFT, 2 runs (96 to 104 atoms): 1 to 2 s each on one shared H100.", "rev-vdW-DF2 relaxation of a slab in our DFT code, 9 runs (96 to 104 atoms): 54 to 468 s each on 16 vCPUs (AMD EPYC, Intel Xeon).", "rev-vdW-DF2 single point on a slab in our DFT code, with a search for lower electronic states, 8 runs (96 to 104 atoms): 23 to 1,210 s each on 16 vCPUs (AMD EPYC, Intel Xeon).", "a search for a fragment's poses with the learned potential PET-MAD (92 atoms): 930 s on 16 vCPUs (AMD EPYC).", "a search for a fragment's poses among spectators with the learned potential PET-MAD (104 atoms): 448 s on 16 vCPUs (AMD EPYC).", "r²SCAN+rVV10 single point on a slab in our DFT code, with a search for lower electronic states, 4 runs (96 to 104 atoms): 142 to 229 s each on 16 vCPUs (AMD EPYC, Intel Xeon).", "optB88-vdW single point on a slab in our DFT code, with a search for lower electronic states, 2 runs (96 atoms): 59 to 64 s each on 16 vCPUs (AMD EPYC, Intel Xeon).", "RPBE single point on a slab in our DFT code, with a search for lower electronic states, 2 runs (96 atoms): 41 to 61 s each on 16 vCPUs (AMD EPYC, Intel Xeon).", "rev-vdW-DF2 single point on a slab in our DFT code, with a search for lower electronic states (104 atoms): 145 s on 32 vCPUs (AMD EPYC).", "rev-vdW-DF2 force constants of an adsorbate by finite differences in our DFT code, 2 runs (104 atoms): 581 to 1,857 s each on 16 vCPUs (AMD EPYC, Intel Xeon).", "optB88-vdW single point on a slab in our DFT code, with a search for lower electronic states, 2 runs (104 atoms): 147 to 410 s each on 32 vCPUs (AMD EPYC).", "RPBE single point on a slab in our DFT code, with a search for lower electronic states, 2 runs (104 atoms): 197 to 209 s each on 32 vCPUs (AMD EPYC).", "rev-vdW-DF2 relaxation with a molecule's height held in our DFT code, with the learned potential PET-MAD choosing the steps, 2 runs (104 atoms): 136 to 146 s each on 16 vCPUs (AMD EPYC)."]}